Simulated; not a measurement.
{"formula": "Ba5Bi2O9(O2)", "space_group": "C2", "property": "vacancy", "of": {"defect": "O vacancy", "charge": 0}, "method": {"name": "r²SCAN supercell, relaxed in a fixed cell", "program": "dft", "known_error": "In 25 pure metals the vacancy's energy was 0.3 eV from the measured one on average and up to 1.1 eV off, and O's in twelve oxides 0.8 eV and up to 1.9; no alloy or metallic compound was checked, and of magnetic compounds only two oxides, whose O vacancies were 0.3 and 0.9 eV too high."}, "notes": ["Only the neutral defect was calculated, though in a crystal with a gap a charged one may cost less.", "An element's sites are numbered in the order in which the structure lists them.", "The values leave out spin–orbit coupling.", "The remaining notes are on the crystal's structure and ground state.", "The gap in r²SCAN is typically 20 to 30% too narrow, by our tests."], "structure": {"cell": {"a": 6.207, "b": 10.704, "c": 18.753, "beta": 93.01}, "sites": [["Ba", "2a", 0, 0, 0], ["Ba", "2b", 0, 0.3179, 0.5], ["Ba", "4c", 0.002, 0.6572, 0.617], ["Ba", "4c", 0.0019, 0.6565, 0.1172], ["Ba", "4c", 0.0081, 0.3168, 0.727], ["Ba", "4c", 0.0135, 0.9897, 0.2267], ["Bi", "4c", 0.0183, 0.3265, 0.9196], ["Bi", "4c", 0.0157, 0.9897, 0.4196], ["O", "2a", 0, 0.478, 0], ["O", "2b", 0, 0.8367, 0.5], ["O", "4c", 0.039, 0.1608, 0.3733], ["O", "4c", 0.0454, 0.1582, 0.8701], ["O", "4c", 0.0886, 0.7074, 0.2512], ["O", "4c", 0.1194, 0.6368, 0.7516], ["O", "4c", 0.1925, 0.4107, 0.1524], ["O", "4c", 0.206, 0.9146, 0.652], ["O", "4c", 0.2189, 0.4135, 0.6236], ["O", "4c", 0.2127, 0.9045, 0.1204], ["O", "4c", 0.2255, 0.0591, 0.5104], ["O", "4c", 0.2237, 0.2547, 0.0118]], "relaxed_in": "r²SCAN", "starting_structure": "a guess, made by putting other elements into another crystal's structure, and relaxing or resizing it with learned potentials"}, "values": {"formation_energy_with_its_atom_put_in_its_element_eV": null, "element_as": null, "change_of_net_moment_muB": null}, "ground_state": {"method": "r²SCAN", "program": "dft", "energy_above_hull_meV_per_atom": 5, "magnetic_order": "none"}, "notes_on_the_results": {"notes": ["Its energy isn't settled. Of the 78 atoms over 5.0 Å away, it moves 2 by more than the 0.5 Å that is allowed. The largest such move is O's 0.54 Å, so the supercell may be too small for it, or the crystal unstable. In a supercell of 108 atoms that repeats every 10.7 Å, the calculation gave 0.85 eV for the vacancy on O6, against O₂ molecules. The vacancy is set against the supercell relaxed without it, which lies 0.06 eV under the undistorted crystal. A lone vacancy's energy in this crystal may be very different, so nothing here counts as a value. A learned potential (PET-OMat) finds the crystal itself ready to distort, as DFT does, so DFT started from the undistorted crystal. Other minima weren't looked for, and one may be lower."]}, "run_times": {"this_property": ["The learned potential PET-OMat, relaxations of a supercell with a vacancy (107 atoms, 12 defect positions): 2.0 min on 16 vCPUs (Intel Xeon).", "r²SCAN relaxation in a fixed cell, 13 runs (3 k-points): from 71 s (107 atoms, 9 steps) to 3.1 min (107 atoms, 15 steps) on 16 vCPUs (Intel Xeon), summing to 25 min.", "r²SCAN single point, 28 runs: from 24 s (36 atoms, 27 k-points) to 2.0 min (107 atoms, 3 k-points, spin-polarised) on 16 vCPUs (Intel Xeon), summing to 31 min.", "r²SCAN single point (36 atoms, 9 k-points): 31 s on 4 vCPUs (Intel Xeon).", "Together these used 15 vCPU-hours.", "Its runs, timed or not, include those on the perfect crystal, but not any shared ones behind its element's energy."]}}